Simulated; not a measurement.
{"formula": "BaCo(PO4)F", "space_group": "P2_12_12_1", "property": "a calculation that gave no result", "of": {"calculation": "the dielectric response"}, "method": {"name": "the dielectric response, for the crystal as relaxed in r²SCAN+U (U = 2.3 eV on Co)", "program": "dft"}, "notes": ["Perturbation theory here doesn't take r²SCAN+U with spin. So this calculation moves atoms for the vibrations and the Born charges, and takes the electronic permittivity from HSE06, or failing that from PBEsol. It also repeats the whole in PBEsol, for comparison.", "The remaining notes are on the crystal's structure and ground state.", "In our tests on oxides, the gap in r²SCAN with a U missed measured ones by 0.5 eV on average, and was about as often too wide as too narrow.", "r²SCAN+U can choose the wrong magnetic order, or give one to a crystal that really has none."], "structure": {"cell": {"a": 4.823, "b": 9.058, "c": 9.692}, "sites": [["Ba", "4a", 0.0166, 0.2395, 0.3101], ["Co", "4a", 0.0232, 0.4497, 0.9129], ["P", "4a", 0.0361, 0.0768, 0.9049], ["O", "4a", 0.0448, 0.7368, 0.6288], ["O", "4a", 0.0498, 0.5362, 0.4456], ["O", "4a", 0.0991, 0.4743, 0.7016], ["O", "4a", 0.1448, 0.9413, 0.3947], ["F", "4a", 0.0192, 0.1716, 0.5754]], "relaxed_in": "r²SCAN+U (U = 2.3 eV on Co)", "starting_structure": "a measured one from the Crystallography Open Database"}, "ground_state": {"method": "r²SCAN+U", "program": "dft", "energy_above_hull_meV_per_atom": 0, "magnetic_order": "antiferromagnetic"}, "notes_on_the_results": {"notes": ["It was stopped before it finished."]}, "run_times": {"this_calculation": ["r²SCAN+U finite-difference Γ-point phonons with their ground state, unfinished (64 atoms, 16 k-points, spin-polarised): 5.0 h on 16 vCPUs (AMD EPYC)."]}}